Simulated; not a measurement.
{"material": "amorphous SiO₂/largely crystalline HfO₂ with an oxide layer of 75% Zr and 25% Ti", "family": "dipole layers between amorphous silica and largely crystalline hafnia", "design": {"dopant": "Zr", "codopant": "Ti", "share": 25}, "added_cations_1e14_per_cm2": {"Ti": 1.81, "Zr": 5.44}, "method": "Learned potentials made this structure. NEP89 quenched the two films, and PET-MAD relaxed them, and then, with every mass set to 25 u, melted the middle of the stack at 5000 K, held it at 3200 K for 4.5 ps, cooled it to 1400 K in 9 ps and then to 100 K, and relaxed it. r²SCAN at 500 eV (PAW, Γ point, dipole correction) then relaxed it for up to 12 steps, towards 0.12 eV/Å. Atoms tagged 0 stayed where the potentials put them, and those tagged 2 moved as one body. The undoped stacks' and crystalline oxides' values were calculated beforehand in the DFT code, with the same PAW files. A threshold shift is the vacuum step of a blank, which is the same stack with a layer of HfO₂, less this stack's.", "check_against_measurements": "This method missed its check: for six elements, differences between mean shifts were 0.32 V off, where 0.25 was allowed and predicting no change gives 0.44. That supports a large change's direction, and not its size. The other quantities are unchecked. Measured with Ti alone, in other stacks: about +0.25 V for 1 nm of its oxide (Maeng et al., Applied Physics Letters 96, 082905, 2010). No measured shift was compared for Zr.", "limits": "There is no silicon channel, gate metal or fixed charge, and the layer was put at the interface by hand. The potentials have no explicit long-range electrostatics. PET-MAD's energies favour large dipoles more than r²SCAN's do, so it probably exaggerates differences between layers. The slab's free faces can set its gap. The melt's height is fixed by an assumed volume for each oxide, which the added thickness mostly repeats.", "note": "This is one small glass. Its step scatters from glass to glass by 0.6 to 1.2 V, depending on the layer, so only the mean of many is a prediction. A state's shares are as the DFT code divides it among the atoms, and another division would give other shares.", "zero_of_the_shifts": "The blank only adds HfO₂ to HfO₂, which should shift nothing, yet its vacuum step lies 0.26 ± 0.05 V from that of the stack with no layer, for an unknown cause. So the zero of these shifts is unsure by about that much, and those from the blank were mostly more negative than the measured ones. This layer's mean shift is negative from the blank and positive from the stack with no layer, so the calculation doesn't show which way it moves a threshold.", "threshold_shift_of_all_cells_V": {"mean": -0.047, "standard_error": 0.061, "cells": 127, "mean_from_the_stack_with_no_layer": 0.218}, "r2SCAN": {"vacuum_step_hafnia_less_silica_eV": -1.896, "slab_gap_eV": 3.609, "highest_filled_state_shares": {"O": 0.96, "Si": 0.0, "Hf": 0.02, "Zr": 0.02, "Ti": 0.0}, "lowest_empty_state_shares": {"O": 0.24, "Si": 0.0, "Hf": 0.04, "Zr": 0.03, "Ti": 0.7}, "threshold_shift_V": -0.048, "largest_force_left_eV_per_angstrom": 0.103, "dopants": {"Ti": {"effective_coordination_number": 4.47, "oxygen_bond_angstrom": 1.898, "share_of_its_oxygens_on_Si": 0.22, "share_of_its_oxygens_on_Hf": 0.44}, "Zr": {"effective_coordination_number": 5.58, "oxygen_bond_angstrom": 2.099, "share_of_its_oxygens_on_Si": 0.35, "share_of_its_oxygens_on_Hf": 0.54}}, "Si_O_Si_bridges": 43, "oxygens_on_one_Si": 10, "O_O_bonds": 0}, "structure_from_the_learned_potentials": {"cell_angstrom": [10.5, 10.5, 29.0], "elements": "O O O O O Si Si O Si Si Si Si O O O O O O Si O O O Si O Si Si O Si Si O O O O O O Si O O O O Si O O O O Si Si Si O O O Si Si Si O O O O O O O Si O O O Si O O Si Si O O Hf Hf O Hf Hf O Hf O O O O O Hf O O O O Hf O O Hf Hf Hf Hf Hf O Hf O O Hf Hf O O O O O O O O Hf O O Hf O Hf O O O O O Hf O O Hf O O O O O Hf O O O O Hf O Hf O O O Hf O O O O O O O O O Zr O Zr O O Zr Zr Zr O O Ti O O Zr O Ti", "tags": "111000101010110100111100010011000101110011101011010100111101110001110000212121122211121111122121111122212111222222222221211111122122211121121222111111111111111111111111", "positions_angstrom": [[6.877, 0.677, 9.152], [1.484, 7.754, 9.869], [9.177, 7.474, 12.87], [3.056, 2.138, 5.215], [9.836, 2.84, 7.508], [6.588, 8.017, 8.464], [9.168, 6.097, 12.052], [6.633, 6.939, 7.26], [2.937, 8.258, 9.339], [5.746, 5.693, 6.772], [3.539, 5.001, 11.183], [9.728, 3.36, 5.953], [8.639, 10.111, 10.599], [2.014, 1.408, 13.822], [7.892, 8.933, 8.31], [2.86, 9.722, 12.563], [4.562, 0.267, 6.382], [6.863, 2.815, 7.448], [6.24, 6.354, 11.164], [9.139, 1.815, 11.748], [6.72, 1.257, 11.714], [6.458, 7.441, 9.973], [1.737, 2.535, 6.049], [1.404, 1.349, 7.125], [3.181, 6.99, 6.628], [1.023, 6.181, 9.876], [0.522, 5.616, 8.457], [4.098, 9.515, 7.249], [8.176, 0.52, 11.905], [5.358, 9.742, 12.876], [2.936, 9.624, 8.4], [5.341, 8.984, 8.138], [10.031, 4.957, 6.078], [0.776, 0.392, 11.785], [1.696, 6.51, 6.227], [0.172, 1.773, 11.233], [3.929, 8.456, 10.631], [3.928, 7.087, 14.758], [3.284, 7.019, 8.262], [5.412, 4.876, 8.134], [4.229, 9.694, 11.712], [0.437, 1.811, 9.642], [5.04, 5.37, 10.68], [1.871, 3.975, 6.817], [3.229, 6.022, 12.43], [6.883, 3.196, 5.853], [0.055, 3.707, 13.402], [1.582, 10.497, 13.134], [3.531, 8.483, 6.126], [9.899, 2.794, 14.587], [0.426, 2.668, 5.093], [4.432, 6.235, 13.484], [5.512, 3.273, 8.248], [0.095, 1.511, 8.08], [10.292, 6.059, 10.889], [7.71, 5.729, 11.405], [2.299, 5.218, 10.2], [9.522, 4.877, 13.063], [6.562, 4.777, 5.724], [4.537, 0.44, 10.671], [0.724, 3.083, 12.026], [8.267, 10.324, 9.011], [9.449, 0.382, 7.982], [4.343, 6.039, 6.048], [8.344, 2.953, 5.245], [5.887, 1.264, 10.318], [5.511, 2.738, 9.763], [5.727, 6.798, 12.681], [0.892, 5.282, 6.918], [4.426, 1.811, 6.006], [4.299, 2.592, 7.429], [5.72, 2.302, 5.158], [7.458, 1.799, 23.477], [0.384, 2.668, 19.878], [2.205, 0.655, 23.896], [0.624, 8.39, 19.722], [3.957, 1.806, 23.477], [5.738, 9.611, 20.247], [9.09, 0.263, 17.904], [2.202, 5.909, 23.904], [0.454, 3.059, 21.898], [9.205, 8.348, 23.846], [7.694, 6.724, 18.476], [0.374, 9.71, 18.22], [3.818, 2.875, 19.675], [5.709, 0.655, 23.9], [9.45, 10.057, 16.087], [5.845, 4.296, 20.204], [2.202, 1.798, 19.755], [7.523, 2.93, 19.676], [9.246, 1.494, 19.666], [0.452, 5.584, 22.09], [3.952, 7.059, 23.474], [1.101, 9.42, 16.257], [9.205, 9.716, 22.368], [5.919, 5.566, 18.589], [7.335, 8.259, 19.769], [5.645, 1.793, 19.859], [1.707, 5.488, 18.649], [0.062, 6.725, 18.615], [9.202, 5.907, 23.907], [0.454, 1.802, 23.477], [5.706, 9.72, 22.372], [5.7, 10.016, 15.764], [5.704, 5.911, 23.904], [2.262, 9.509, 20.276], [4.509, 1.599, 14.411], [9.654, 2.084, 17.038], [7.457, 0.334, 22.079], [5.704, 3.097, 23.852], [9.206, 3.094, 23.86], [2.204, 9.722, 22.368], [2.201, 8.35, 23.84], [0.454, 8.31, 21.887], [7.455, 7.056, 23.476], [0.454, 0.337, 22.082], [9.204, 4.466, 22.385], [7.464, 3.056, 21.898], [5.701, 8.351, 23.846], [1.539, 1.263, 16.543], [3.955, 8.311, 21.888], [7.14, 4.059, 17.89], [4.235, 8.493, 16.247], [5.538, 7.069, 19.877], [9.348, 4.69, 16.26], [5.77, 0.368, 18.44], [3.042, 9.997, 15.582], [7.459, 8.306, 21.89], [3.954, 5.583, 22.091], [4.213, 1.528, 17.705], [3.958, 0.337, 22.084], [5.705, 4.471, 22.382], [2.206, 3.096, 23.852], [7.44, 9.584, 18.264], [2.44, 8.078, 17.045], [3.899, 4.526, 18.238], [0.453, 7.058, 23.474], [7.958, 7.488, 15.593], [3.902, 8.354, 19.817], [9.203, 0.65, 23.898], [9.21, 9.04, 20.207], [7.457, 5.583, 22.09], [2.202, 4.469, 22.381], [3.956, 3.059, 21.895], [9.172, 4.033, 20.248], [2.393, 7.039, 19.738], [4.976, 6.536, 17.041], [3.041, 3.195, 15.845], [0.69, 9.598, 14.145], [7.079, 1.886, 14.936], [3.584, 3.491, 11.755], [8.082, 10.254, 13.335], [3.676, 5.202, 16.144], [0.706, 3.742, 18.221], [9.087, 8.684, 14.474], [1.437, 4.142, 14.192], [4.54, 4.746, 14.254], [8.094, 2.951, 16.233], [0.778, 3.246, 16.173], [3.193, 3.012, 13.614], [4.541, 9.242, 18.11], [1.793, 5.355, 16.614], [3.323, 1.289, 16.104], [10.495, 7.714, 15.838], [7.337, 1.578, 17.837], [9.167, 6.563, 16.863], [2.179, 4.299, 20.272], [6.022, 0.47, 14.266]]}, "structure_after_r2SCAN": {"cell_angstrom": [10.5, 10.5, 29.0], "elements": "O O O O O Si Si O Si Si Si Si O O O O O O Si O O O Si O Si Si O Si Si O O O O O O Si O O O O Si O O O O Si Si Si O O O Si Si Si O O O O O O O Si O O O Si O O Si Si O O Hf Hf O Hf Hf O Hf O O O O O Hf O O O O Hf O O Hf Hf Hf Hf Hf O Hf O O Hf Hf O O O O O O O O Hf O O Hf O Hf O O O O O Hf O O Hf O O O O O Hf O O O O Hf O Hf O O O Hf O O O O O O O O O Zr O Zr O O Zr Zr Zr O O Ti O O Zr O Ti", "tags": "111000101010110100111100010011000101110011101011010100111101110001110000212121122211121111122121111122212111222222222221211111122122211121121222111111111111111111111111", "positions_angstrom": [[6.924, 0.686, 9.136], [1.53, 7.735, 9.892], [9.333, 7.466, 12.778], [3.056, 2.138, 5.215], [9.836, 2.84, 7.508], [6.588, 8.017, 8.464], [9.313, 6.048, 12.035], [6.633, 6.939, 7.26], [2.964, 8.253, 9.33], [5.746, 5.693, 6.772], [3.666, 4.981, 11.09], [9.728, 3.36, 5.953], [8.696, 10.083, 10.563], [2.198, 1.381, 13.692], [7.892, 8.933, 8.31], [2.981, 9.681, 12.45], [4.562, 0.267, 6.382], [6.863, 2.815, 7.448], [6.396, 6.312, 11.118], [9.22, 1.799, 11.716], [6.804, 1.233, 11.698], [6.545, 7.438, 9.968], [1.737, 2.535, 6.049], [1.404, 1.349, 7.125], [3.181, 6.99, 6.628], [1.124, 6.146, 9.852], [0.522, 5.616, 8.457], [4.098, 9.515, 7.249], [8.272, 0.498, 11.854], [5.512, 9.646, 12.763], [2.936, 9.624, 8.4], [5.341, 8.984, 8.138], [10.031, 4.957, 6.078], [0.868, 0.391, 11.7], [1.696, 6.51, 6.227], [0.248, 1.779, 11.19], [4.028, 8.412, 10.56], [4.134, 6.982, 14.683], [3.284, 7.019, 8.262], [5.412, 4.876, 8.134], [4.359, 9.638, 11.633], [0.482, 1.83, 9.608], [5.197, 5.32, 10.655], [1.871, 3.975, 6.817], [3.368, 6.003, 12.34], [6.883, 3.196, 5.853], [0.231, 3.7, 13.342], [1.73, 10.487, 13.007], [3.531, 8.483, 6.126], [10.133, 2.695, 14.483], [0.426, 2.668, 5.093], [4.595, 6.182, 13.367], [5.512, 3.273, 8.248], [0.095, 1.511, 8.08], [10.469, 5.936, 10.926], [7.868, 5.69, 11.354], [2.442, 5.215, 10.092], [9.652, 4.864, 13.105], [6.562, 4.777, 5.724], [4.616, 0.424, 10.633], [0.808, 3.103, 11.931], [8.29, 10.311, 8.99], [9.449, 0.382, 7.982], [4.343, 6.039, 6.048], [8.344, 2.953, 5.245], [5.95, 1.267, 10.301], [5.56, 2.738, 9.763], [5.892, 6.786, 12.616], [0.892, 5.282, 6.918], [4.426, 1.811, 6.006], [4.299, 2.592, 7.429], [5.72, 2.302, 5.158], [7.922, 1.736, 23.273], [0.825, 2.576, 19.698], [2.669, 0.592, 23.693], [1.084, 8.336, 19.517], [4.421, 1.743, 23.273], [6.172, 9.544, 20.056], [9.479, 0.189, 17.802], [2.666, 5.846, 23.701], [0.919, 2.996, 21.694], [9.669, 8.286, 23.642], [8.139, 6.642, 18.324], [0.772, 9.674, 18.055], [4.26, 2.796, 19.484], [6.174, 0.592, 23.696], [9.763, 10.01, 15.975], [6.315, 4.241, 20.009], [2.649, 1.722, 19.598], [7.965, 2.878, 19.477], [9.678, 1.422, 19.537], [0.917, 5.521, 21.886], [4.417, 6.996, 23.271], [1.438, 9.373, 16.104], [9.67, 9.654, 22.164], [6.355, 5.506, 18.39], [7.77, 8.19, 19.578], [6.077, 1.731, 19.673], [2.124, 5.43, 18.493], [0.486, 6.651, 18.465], [9.667, 5.844, 23.704], [0.918, 1.739, 23.274], [6.17, 9.657, 22.168], [6.004, 9.96, 15.62], [6.169, 5.848, 23.7], [2.72, 9.438, 20.072], [4.748, 1.53, 14.241], [10.037, 2.025, 16.943], [7.922, 0.271, 21.876], [6.168, 3.034, 23.648], [9.67, 3.031, 23.656], [2.668, 9.66, 22.164], [2.666, 8.287, 23.636], [0.918, 8.247, 21.684], [7.92, 6.993, 23.273], [0.918, 0.274, 21.878], [9.669, 4.403, 22.181], [7.928, 2.994, 21.695], [6.165, 8.288, 23.642], [1.89, 1.173, 16.417], [4.42, 8.248, 21.684], [7.568, 4.002, 17.688], [4.55, 8.43, 16.102], [5.983, 6.998, 19.684], [9.814, 4.587, 16.157], [6.174, 0.302, 18.254], [3.357, 9.924, 15.396], [7.924, 8.243, 21.686], [4.418, 5.52, 21.888], [4.602, 1.469, 17.539], [4.422, 0.274, 21.88], [6.169, 4.408, 22.178], [2.671, 3.034, 23.648], [7.833, 9.506, 18.081], [2.782, 8.078, 16.978], [4.359, 4.425, 18.05], [0.917, 6.995, 23.27], [8.313, 7.378, 15.514], [4.345, 8.264, 19.625], [9.668, 0.587, 23.694], [9.656, 8.986, 19.992], [7.921, 5.52, 21.887], [2.666, 4.407, 22.177], [4.421, 2.996, 21.691], [9.626, 3.971, 20.041], [2.838, 6.954, 19.577], [5.357, 6.488, 16.88], [3.337, 3.113, 15.692], [0.887, 9.569, 14.028], [7.32, 1.815, 14.828], [3.674, 3.462, 11.632], [8.208, 10.205, 13.269], [4.07, 5.099, 16.014], [1.174, 3.659, 18.058], [9.347, 8.646, 14.4], [1.646, 4.089, 14.092], [4.773, 4.672, 14.06], [8.479, 2.848, 16.051], [1.116, 3.17, 16.052], [3.416, 2.941, 13.488], [4.962, 9.169, 17.933], [2.213, 5.339, 16.475], [3.661, 1.208, 15.966], [10.843, 7.663, 15.691], [7.746, 1.508, 17.682], [9.591, 6.459, 16.732], [2.64, 4.227, 20.084], [6.28, 0.412, 14.116]]}, "run_times": ["melt and quench of 2 cells with the learned potential PET-MAD, 64 runs (168 atoms): 2,771 to 4,837 s each on 4 vCPUs (AMD EPYC, Intel Xeon).", "r²SCAN relaxation, 128 runs (168 atoms): 106 to 725 s each on 16 vCPUs (AMD EPYC, Intel Xeon).", "HSE06 single point, 4 runs (168 atoms): 511 to 561 s each on 16 vCPUs (AMD EPYC)."]}